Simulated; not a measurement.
{"formula": "Hf5MnSb2", "space_group": "I4/mcm", "property": "Mössbauer parameters", "of": {"nucleus": "121Sb"}, "method": {"name": "r²SCAN", "program": "dft", "known_error": "In our tests its isomer shifts missed 16 measured ones by 0.5 mm/s on average, and its quadrupole couplings missed 83 measured ones of various elements, three of them Sb's, by 10% in the median."}, "notes": ["The parameters are for atoms at rest. Velocities are for the γ ray of 37.13 keV. The coupling is eQVzz, for the ground level's tabulated quadrupole moment Q of −543 mb (Stone, IAEA, INDC(NDS)-0833, 2021).", "The hyperfine field rests on the calculated magnetic order, leaves out its orbital and dipolar parts, and isn't given as a value. At Sb in Pd₂MnSb it was 15% too large (Phys. Rev. C 13, OSTI 7362589).", "The isomer shift is against InSb, from the density at the nucleus by a straight line that is fitted to the measured shifts of 16 sites. In our tests that line put InSb itself at +0.47 mm/s, and not at zero. How well it ranks similar crystals hasn't been tested.", "Spin–orbit coupling is left out, which can move the gradients at and beside Hf and Sb. In our tests it moved some heavy elements' by next to nothing, and Bi's in Bi₂Se₃ by over half.", "The gradients are those of the magnetic state, whose order, uneven filling of the orbitals or slight distortion can give a site a gradient or an asymmetry that the structure's symmetry forbids.", "Where the asymmetry is near 1, the signs and Vzz's axis say little.", "The remaining notes are on the crystal's structure and ground state.", "r²SCAN can give a metal moments that are too large, or that the real one lacks, and can choose the wrong order."], "caution": "The crystal's structure or ground state is in some doubt; see the notes after the results.", "values": {"sites": {"Sb": {"isomer_shift_mm_per_s": 2.24, "quadrupole_coupling_mm_per_s": -6.33, "Vzz_1e21_V_per_m2": 14.4, "asymmetry": 0.82, "Vzz_axis": "along c", "contact_hyperfine_field_T": null}}}, "structure": {"cell": {"a": 10.957, "c": 5.512}, "sites": [["Hf", "4b", 0, 0.5, 0.25], ["Hf", "16k", 0.0733, 0.2054, 0], ["Mn", "4a", 0, 0, 0.25], ["Sb", "8h", 0.1634, 0.6634, 0]], "relaxed_in": "r²SCAN", "starting_structure": "a calculated one from the Materials Project"}, "ground_state": {"method": "r²SCAN", "program": "dft", "energy_above_hull_meV_per_atom": 5, "magnetic_order": "ferromagnetic", "kind_of_order_is_decided_in_this_method": false}, "notes_on_the_results": {"notes": ["At Sb the calculation gives a contact hyperfine field of −4.7 T, counted as positive along the crystal's net spin moment.", "By Löwdin's projections, Sb's valence shell holds 1.43 s and 3.70 p electrons, of which the p orbital along the axis of Vzz holds 1.19 electrons, and the two across it 1.26 each on average. These counts move charge from anions to cations, so they compare only between sites with like neighbours, and to about 0.03 electron. In our tests an imbalance of under 0.2 electron followed the gradient poorly. In a few test crystals an s electron was worth about −19 mm/s of shift, and a p electron +1.", "The remaining notes are on the crystal's structure and ground state.", "The magnetic order is undecided, since the lowest states are too close to rank with confidence."]}, "run_times": {"this_property": ["r²SCAN single point with electric field gradients, 2 runs (16 atoms, spin-polarised): 86 s (320 k-points) and 2.2 min (648 k-points) on 16 vCPUs (Intel Xeon).", "r²SCAN single point (16 atoms, 320 k-points, spin-polarised): 1.9 min on 16 vCPUs (Intel Xeon).", "Together these used 89 vCPU-minutes."]}}